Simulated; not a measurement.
{"formula": "YRu2Si2", "space_group": "I4/mmm", "property": "electric field gradients and quadrupole couplings", "method": {"name": "r²SCAN", "program": "dft", "known_error": "In our tests on 74 crystals, 83 quadrupole couplings of various elements lay typically 10% from the measured ones, and within 25% four times in five, though small ones can be far off."}, "notes": ["The gradients are for atoms at rest. Vzz is the tensor's principal value of largest size. A coupling is the size of eQVzz/h, for the isotope's tabulated quadrupole moment Q (Stone, IAEA, INDC(NDS)-0833, 2021)."], "caution": "Some of these results are doubtful; see the notes after them.", "structure": {"cell": {"a": 4.166, "c": 9.534}, "sites": [["Y", "2a", 0, 0, 0], ["Ru", "4d", 0, 0.5, 0.25], ["Si", "4e", 0, 0, 0.3671]], "relaxed_in": "r²SCAN", "starting_structure": "a calculated one from the Materials Project"}, "values": {"sites": {"Y": {"Vzz_1e21_V_per_m2": -9.42, "asymmetry": 0.0}, "Ru": {"Vzz_1e21_V_per_m2": 6.22, "asymmetry": 0.0, "Vzz_axis": "along c", "isotope": "101Ru", "quadrupole_coupling_size_MHz": 69.2, "highest_NQR_line_MHz": 20.8}, "Si": {"Vzz_1e21_V_per_m2": 2.32, "asymmetry": 0.0}}}, "ground_state": {"method": "r²SCAN", "program": "dft", "energy_above_hull_meV_per_atom": 0, "magnetic_order": "none"}, "notes_on_the_results": {"notes": ["By Löwdin's projections, Ru's d orbitals hold 7.57 electrons, and dxy + dx²−y² − (dxz + dyz)/2 − dz² is −0.17, with z along the axis of Vzz. These counts move charge from anions to cations, so they compare only between sites with like neighbours, and to about 0.03 electron. A positive imbalance makes Vzz more positive, but uneven p orbitals, which aren't counted, often outweigh it.", "At Y and Si, a coarser mesh of k-points may change the gradient by up to a quarter, or by 0.04 × 10²¹ V/m² where it is small."]}, "run_times": {"this_property": ["r²SCAN single point with electric field gradients, 2 runs (5 atoms): 14 s (2,304 k-points) and 23 s (4,800 k-points) on 4 vCPUs (Intel Xeon).", "r²SCAN single point (5 atoms, 1,152 k-points): 7 s on 4 vCPUs (AMD EPYC).", "Together these used 2.9 vCPU-minutes."]}}